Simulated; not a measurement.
{"conductor": "RuAl (CsCl type)", "boundary": "Σ3 (112)[1-10] symmetric tilt boundary", "disorientation_deg": 60.0, "guest": "Sn in place of Al", "series": ["The resistance that guests add to the Σ3 (112)[1-10] symmetric tilt boundary of RuAl (CsCl type)", "The resistance that Sn adds to conductors' grain boundaries"], "method": "Landauer transmission at zero bias between two semi-infinite perfect crystals, from plane-wave PAW DFT in our DFT code, in r²SCAN, PBEsol and LAK (the meta-GGA of Lebeda, Aschebrock and Kümmel), all on one structure. The junction's potential comes from a slab of 78 atoms, with about 15 Å or more of each crystal, k-points that span 38 Å or more, a Gaussian smearing of 0.1 eV and no search for lower electronic states. Each crystal's potential comes from a bulk run of its own. The plane waves fade out smoothly around 450 eV in r²SCAN, 360 eV in PBEsol and 570 eV in LAK. The conductance per area, G, is averaged over the electrons' energies at 300 K, with the atoms at rest, and is summed over 863 inequivalent k-points in r²SCAN, which the program refined. With G₁ and G₂ the perfect crystals' ballistic conductances, the specific resistance is 1/G − (1/G₁ + 1/G₂)/2, a formula that takes the arriving electrons' directions to be randomised. 1 fΩ m² is 10⁻¹⁵ Ω m². Those sizes and methods are of the cell with 4.59 guests per nm². The clean boundary has the same cutoffs, in its own repeat.", "structure_found_by": "The clean boundary is flat, ordered and at 0 K. 1,492 trials on interatomic potentials, ranked by the learned potential PET-MAD, proposed its forms, at the crystal's own composition. r²SCAN relaxed the best in a periodic bicrystal, whose boundaries are about 14 Å apart, and this is the lowest that ended soundly, or the simplest that ties with it. It was then set between two perfect crystals at r²SCAN's lattice, which were held at the offset of that bicrystal's grains, and r²SCAN relaxed the 18 Å between them again, in a slab with about 7 Å or more of each. At 1.15 guests per nm², a learned potential proposed the guest's sites, r²SCAN relaxed 3 of them, and the lowest sound one was taken. Each denser cell starts from that site in a smaller repeat, with no new search, so it needn't be the lowest form at its coverage, and whether it would form wasn't calculated. Every cell was relaxed as a bicrystal with guests at one of its two boundaries, whose grains could part and slide, and then between perfect crystals as the clean one was. The guests are an ordered array, and not a random one. The dilute guest had no moment over 0.1 μB, so no cell has spin.", "tests": "On 15 ordered grain boundaries in 11 conductors, 25 Å of each crystal in the slab changed the resistance by at most 0.5%. Relaxing a region about 10 Å thicker around each of those boundaries changed its resistance by at most 2%. As a second code, SIESTA with TBtrans repeated 200 of our smaller ordered boundaries in PBEsol, on the same structures and by the same formula. Of those, 95 had a guest, and 183 were drawn at random. It gave no result on 2 more. Our DFT code's whole resistance differed from SIESTA's by a median 1.3%, and by at most 20%. In seven null tests, in which the guest was the host's own atom in a shaken supercell, the resistance came within 1.5% of the clean boundary's, and our margin for a real change is twice that. Without the refined run, what the guests add in the main method moved by a median 0.2% of the clean boundary's resistance, and by at most 3%, in 51 cells of 19 cases. A null test at copper's coherent twin was then 3.6% off, so without that run the margin is 7% at a boundary that reflects under a tenth.", "lab_check": "We found no usable measurement of what a known amount of an impurity adds to a boundary's resistance. On elemental metals' clean boundaries this method missed its lab check, as in earlier studies, since real polycrystals resisted up to several times as much.", "the_dilute_site": {"about": "In r²SCAN, PBEsol and RPBE, on r²SCAN's structures, scaled to each method's lattice, at a fixed length and at 0 K. A negative energy favours the boundary over the guest's lowest such site in the bulk. In 20 tests, twice the area moved such an energy by about 0.04 eV on average (3 to 6% of the mean size), and by 0.2 eV at most. The lab check above isn't of these energies.", "sort": "in place of Al", "distance_from_the_boundary's_plane_A": 0.0, "segregation_energy_eV": {"r²SCAN": -0.08, "PBEsol": -0.11, "RPBE": -0.12}}, "by_coverage": [{"guests_per_nm2": 1.15, "guests'_spacing_along_their_rows_and_between_those_A": [9.9, 8.8], "doubts": ["Some of these results are doubtful; see the notes after them."], "results": {"r²SCAN": {"specific_resistance_fOhm_m2": 0.638, "conductance_per_fOhm_m2": 0.7288, "perfect_crystal's_ballistic_conductance_per_fOhm_m2": 1.36, "percent_of_channels_reflected": 46.5, "program's_estimate_of_the_k_sum's_error_in_the_conductance_percent": 0.8}, "PBEsol": {"specific_resistance_fOhm_m2": 0.609, "conductance_per_fOhm_m2": 0.7461, "perfect_crystal's_ballistic_conductance_per_fOhm_m2": 1.37, "percent_of_channels_reflected": 45.4, "program's_estimate_of_the_k_sum's_error_in_the_conductance_percent": 0.8}, "LAK": {"specific_resistance_fOhm_m2": 0.674, "conductance_per_fOhm_m2": 0.7104, "perfect_crystal's_ballistic_conductance_per_fOhm_m2": 1.36, "percent_of_channels_reflected": 47.9, "program's_estimate_of_the_k_sum's_error_in_the_conductance_percent": 0.7}}, "clean_boundary's_specific_resistance_fOhm_m2": {"r²SCAN": 0.655, "PBEsol": 0.622, "LAK": 0.697}, "added_resistance_fOhm_m2": {"r²SCAN": -0.017, "PBEsol": -0.014, "LAK": -0.023}, "added_as_percent_of_the_clean": {"r²SCAN": -3, "PBEsol": -2, "LAK": -3}, "agreement": "The change is within our margin of 3% in some of the methods.", "in_r²SCAN": {"guest's_neighbours_within_1.25_times_its_shortest_bonds_A": {"Ru": [2.63, 2.63, 2.64, 2.64, 2.7, 2.7, 2.7, 2.7], "Al": [3.04, 3.04, 3.04, 3.04, 3.13, 3.13]}, "widening_over_the_clean_boundary_A": 0.05, "grains'_slide_from_the_start_A": 0.0, "largest_change_in_a_distance_under_3.5_A_from_the_start_A": 0.01, "guest's_Bader_charge_e": 0.58}, "notes_on_the_results": {"doubts": ["In r²SCAN and PBEsol and LAK this cell or the clean one lacks the second, refined self-consistent run, so their difference is less sure."]}}, {"guests_per_nm2": 2.29, "guests'_spacing_along_their_rows_and_between_those_A": [6.7, 6.5], "doubts": ["Some of these results are doubtful; see the notes after them."], "results": {"r²SCAN": {"specific_resistance_fOhm_m2": 0.627, "conductance_per_fOhm_m2": 0.7363, "perfect_crystal's_ballistic_conductance_per_fOhm_m2": 1.37, "percent_of_channels_reflected": 46.2, "program's_estimate_of_the_k_sum's_error_in_the_conductance_percent": 0.7}, "PBEsol": {"specific_resistance_fOhm_m2": 0.606, "conductance_per_fOhm_m2": 0.7481, "perfect_crystal's_ballistic_conductance_per_fOhm_m2": 1.37, "percent_of_channels_reflected": 45.3, "program's_estimate_of_the_k_sum's_error_in_the_conductance_percent": 0.7}, "LAK": {"specific_resistance_fOhm_m2": 0.654, "conductance_per_fOhm_m2": 0.7213, "perfect_crystal's_ballistic_conductance_per_fOhm_m2": 1.36, "percent_of_channels_reflected": 47.2, "program's_estimate_of_the_k_sum's_error_in_the_conductance_percent": 0.6}}, "clean_boundary's_specific_resistance_fOhm_m2": {"r²SCAN": 0.655, "PBEsol": 0.622, "LAK": 0.697}, "added_resistance_fOhm_m2": {"r²SCAN": -0.028, "PBEsol": -0.016, "LAK": -0.043}, "added_as_percent_of_the_clean": {"r²SCAN": -4, "PBEsol": -3, "LAK": -6}, "agreement": "The change is within our margin of 3% in some of the methods.", "in_r²SCAN": {"guest's_neighbours_within_1.25_times_its_shortest_bonds_A": {"Ru": [2.64, 2.64, 2.64, 2.65, 2.7, 2.7, 2.7, 2.7], "Al": [3.04, 3.04, 3.04, 3.04, 3.15, 3.15]}, "widening_over_the_clean_boundary_A": 0.09, "grains'_slide_from_the_start_A": 0.0, "largest_change_in_a_distance_under_3.5_A_from_the_start_A": 0.11, "guest's_Bader_charge_e": 0.57}, "notes_on_the_results": {"doubts": ["In r²SCAN and PBEsol and LAK this cell or the clean one lacks the second, refined self-consistent run, so their difference is less sure."]}}, {"guests_per_nm2": 4.59, "guests'_spacing_along_their_rows_and_between_those_A": [4.2, 5.2], "doubts": ["Some of these results are doubtful; see the notes after them."], "results": {"r²SCAN": {"specific_resistance_fOhm_m2": 0.673, "conductance_per_fOhm_m2": 0.7122, "perfect_crystal's_ballistic_conductance_per_fOhm_m2": 1.37, "percent_of_channels_reflected": 47.9, "program's_estimate_of_the_k_sum's_error_in_the_conductance_percent": 0.8}, "PBEsol": {"specific_resistance_fOhm_m2": 0.658, "conductance_per_fOhm_m2": 0.7198, "perfect_crystal's_ballistic_conductance_per_fOhm_m2": 1.37, "percent_of_channels_reflected": 47.4, "program's_estimate_of_the_k_sum's_error_in_the_conductance_percent": 0.7}, "LAK": {"specific_resistance_fOhm_m2": 0.685, "conductance_per_fOhm_m2": 0.7054, "perfect_crystal's_ballistic_conductance_per_fOhm_m2": 1.36, "percent_of_channels_reflected": 48.3, "program's_estimate_of_the_k_sum's_error_in_the_conductance_percent": 0.7}}, "clean_boundary's_specific_resistance_fOhm_m2": {"r²SCAN": 0.655, "PBEsol": 0.622, "LAK": 0.697}, "added_resistance_fOhm_m2": {"r²SCAN": 0.018, "PBEsol": 0.036, "LAK": -0.012}, "added_as_percent_of_the_clean": {"r²SCAN": 3, "PBEsol": 6, "LAK": -2}, "agreement": "The change is within our margin of 3% in some of the methods.", "in_r²SCAN": {"guest's_neighbours_within_1.25_times_its_shortest_bonds_A": {"Ru": [2.57, 2.59, 2.68, 2.68, 2.7, 2.7, 2.7, 2.7], "Al": [3.06, 3.06, 3.06, 3.06, 3.18, 3.18]}, "widening_over_the_clean_boundary_A": 0.19, "grains'_slide_from_the_start_A": 0.01, "largest_change_in_a_distance_under_3.5_A_from_the_start_A": 0.08, "guest's_Bader_charge_e": 0.59}, "notes_on_the_results": {"doubts": ["The methods differ by more than twofold on what the guest adds, so its size is unsettled.", "In r²SCAN and PBEsol and LAK this cell or the clean one lacks the second, refined self-consistent run, so their difference is less sure."]}}], "the_boundary": {"about": "In r²SCAN, for the clean boundary in the periodic bicrystal. A bond joins unlike atoms within 3.23 Å. An atom is disturbed if its neighbours lie, as a root mean square, over a tenth of the shortest bond from their places in either grain.", "lattice_constants_A": [2.983, 2.983, 2.983], "energy_J_m2": 0.633, "excess_volume_A3_per_A2": 0.14, "repeat's_area_A2": 21.8, "the_boundary's_plane_is": "a mirror", "disturbed_atoms_per_nm2": 27.5, "net_bonds_missing_per_nm2": 9.2, "shortest_distances_A": {"bicrystal": {"Al–Al": 2.72, "Al–Ru": 2.53, "Ru–Ru": 2.51}, "bulk": {"Al–Al": 2.98, "Al–Ru": 2.58, "Ru–Ru": 2.98}}}, "structure_at_4.59_guests_per_nm2": {"guest's_place_among_the_atoms_between_counted_from_0": 15, "repeat_in_the_plane_A": [[4.2186, 0.0, 0.0], [0.0, 5.1668, 0.0]], "lower_crystal": {"fills_the_heights_below_A": 4.33, "vectors_A": [[4.2186, 0.0, 0.0], [0.0, 5.1668, 0.0], [-2.1093, 1.7223, 1.2178]], "atoms_A": [["Ru", 3.164, 1.729, 6.157], ["Al", 3.164, 2.59, 8.593]]}, "atoms_between_A": [["Al", 1.054, 2.583, 4.937], ["Ru", 1.054, 0.001, 4.938], ["Al", 3.164, 4.309, 6.16], ["Ru", 3.164, 1.725, 6.159], ["Al", 1.054, 0.85, 7.37], ["Ru", 1.054, 3.434, 7.373], ["Ru", 3.163, -0.01, 8.596], ["Al", 3.164, 2.581, 8.604], ["Ru", 1.054, 1.711, 9.791], ["Al", 1.054, 4.294, 9.806], ["Al", 3.163, 0.9, 11.017], ["Ru", 3.163, 3.468, 11.055], ["Al", 1.054, 2.563, 12.183], ["Ru", 1.054, 0.05, 12.25], ["Ru", 3.163, 1.677, 13.622], ["Sn", 3.163, 4.25, 13.622], ["Ru", 1.054, 0.05, 14.994], ["Al", 1.054, 2.563, 15.062], ["Ru", 3.163, 3.467, 16.189], ["Al", 3.163, 0.9, 16.228], ["Al", 1.054, 4.294, 17.438], ["Ru", 1.054, 1.71, 17.453], ["Al", 3.163, 2.581, 18.64], ["Ru", 3.163, -0.01, 18.648], ["Ru", 1.054, 3.434, 19.871], ["Al", 1.054, 0.85, 19.874], ["Al", 3.164, 4.309, 21.085], ["Ru", 3.164, 1.724, 21.085], ["Al", 1.054, 2.582, 22.307], ["Ru", 1.054, 0.001, 22.306]], "upper_crystal": {"fills_the_heights_above_A": 22.914, "vectors_A": [[-4.2186, 0.0, 0.0], [0.0, -5.1668, 0.0], [2.1093, -1.7223, 1.2178]], "atoms_A": [["Ru", 1.054, 1.728, 17.434], ["Al", 1.054, 0.867, 19.869]]}}, "run_times": ["r²SCAN relaxation between two leads, in our DFT code (54 atoms): 11 s on one H200.", "r²SCAN relaxation of a bicrystal and its third vector, in our DFT code, 2 runs (88 to 176 atoms): 127 to 147 s each on 32 vCPUs (Intel Xeon).", "r²SCAN relaxation of a bicrystal and its third vector, in our DFT code, 2 runs (88 to 176 atoms): 8 to 10 s each on one H200.", "r²SCAN relaxation between two leads, in our DFT code, 3 runs (54 to 216 atoms): 43 to 236 s each on 32 vCPUs (AMD EPYC, Intel Xeon).", "r²SCAN transmission in our DFT code (312 atoms): 241 s on one H100.", "PBEsol transmission in our DFT code (312 atoms): 234 s on one H100.", "LAK transmission in our DFT code (312 atoms): 316 s on one H100.", "r²SCAN transmission in our DFT code, 3 runs (78 to 156 atoms): 172 to 1,133 s each on 32 vCPUs (AMD EPYC).", "PBEsol transmission in our DFT code, 3 runs (78 to 156 atoms): 388 to 1,709 s each on 32 vCPUs (AMD EPYC, Intel Xeon).", "LAK transmission in our DFT code, 3 runs (78 to 156 atoms): 343 to 4,158 s each on 32 vCPUs (AMD EPYC, Intel Xeon).", "r²SCAN relaxation of a bicrystal and its third vector, in our DFT code, 2 runs (44 atoms): 29 to 51 s each on 16 vCPUs (AMD EPYC, Intel Xeon)."]}